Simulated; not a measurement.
{"formula": "CsRb2ZnH5", "space_group": "I4/mcm", "property": "effective masses", "method": {"name": "r²SCAN without spin–orbit coupling or phonons, as the bare bands' conductivity masses, averaged over each edge's carriers at 300 K", "program": "The DFT code and BoltzTraP2 26.3.1", "known_error": "In our tests against HSE06 with spin–orbit coupling, r²SCAN's mean masses were 8% off for the electrons of 12 semiconductors and 13% off for the holes of nine, which were mostly too light."}, "notes": ["A carrier's mass is the harmonic mean over directions.", "The distance to the next band is the least at one k-point, among the states within 0.1 eV of the edge.", "The remaining notes are on the crystal's structure and ground state.", "The gap in r²SCAN is typically 20 to 30% too narrow, by our tests."], "structure": {"cell": {"a": 7.938, "c": 11.892}, "sites": [["Cs", "4a", 0, 0, 0.25], ["Rb", "8h", 0.1782, 0.6782, 0], ["Zn", "4b", 0, 0.5, 0.25], ["H", "4c", 0, 0, 0], ["H", "16l", 0.1179, 0.6179, 0.3337]], "relaxed_in": "r²SCAN", "starting_structure": "a calculated one from the Alexandria database"}, "values": {"electron_mass_mₑ": 0.7, "electron_masses_by_direction_mₑ": {"in the ab plane": 0.78, "along c": 0.59}, "electron_density_of_states_mass_mₑ": 1.2, "effective_density_of_conduction_states_at_300_K_per_cm3": 3.2e+19, "conduction_bottom_at": "Γ", "distance_to_the_next_conduction_band_eV": 0.0, "hole_mass_mₑ": 0.98, "hole_masses_by_direction_mₑ": {"in the ab plane": 1.5, "along c": 0.57}, "hole_density_of_states_mass_mₑ": 1.0, "effective_density_of_valence_states_at_300_K_per_cm3": 2.6e+19, "valence_top_at": "Γ", "distance_to_the_next_valence_band_eV": 1.03}, "ground_state": {"method": "r²SCAN", "program": "dft", "energy_above_hull_meV_per_atom": 2, "magnetic_order": "none"}, "run_times": {"this_property": ["r²SCAN single point with band energies (18 atoms, 3×3×3 k-mesh, bands at 22 k-points): 19 s on 4 vCPUs (Intel Xeon).", "r²SCAN single point with band energies, 5 runs (18 atoms, 3×3×3 k-mesh): from 6 s (bands at 109 k-points) to 23 s (bands at 320 k-points) on 16 vCPUs, summing to 60 s.", "BoltzTraP2, band interpolation and Boltzmann transport (18 atoms, 4 bands, 376 irreducible k-points): 7 s on 4 vCPUs (AMD EPYC).", "Together these used 18 vCPU-minutes."]}}